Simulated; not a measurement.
{"formula": "CoFeSe2", "space_group": "P-4m2", "property": "Bader charges", "method": {"name": "r²SCAN+rVV10, with Bader's analysis of the density", "program": "our DFT code", "known_error": "In our tests on over 100 crystals, our DFT code's and VASP's mean charges of an element differed by 0.01 e in the median, and by about 0.3 e at most, in perchlorates, where our DFT code's match a calculation with all the electrons."}, "notes": ["A Bader charge is not an oxidation state: in a salt it's usually smaller, and in an alloy it also counts how the atoms share the space.", "Our own script averages the atoms' charges, and gives any maximum of the density on a bond between two like atoms of a non-metal or metalloid to those atoms.", "The remaining notes are on the crystal's structure and ground state.", "r²SCAN's large moments can open a gap in a chalcogenide or pnictide of Fe, Co or Ni that is really a metal, as FeSe is, though a real gap may also be over twice as wide.", "r²SCAN+rVV10 can choose the wrong magnetic order, or give one to a crystal that really has none."], "caution": "The crystal's structure or ground state is in some doubt; see the notes after the results.", "values": {"mean_charges_e": {"Co": 0.5, "Fe": 0.85, "Se": -0.68}, "mean_basin_volumes_Å3": {"Co": 12.9, "Fe": 12.1, "Se": 28.0}}, "structure": {"cell": {"a": 3.819, "c": 5.555}, "sites": [["Co", "1a", 0, 0, 0], ["Fe", "1b", 0.5, 0.5, 0], ["Se", "2g", 0, 0.5, 0.2643]], "relaxed_in": "r²SCAN+rVV10", "starting_structure": "a calculated one from the Alexandria database"}, "ground_state": {"method": "r²SCAN+rVV10", "program": "our DFT code", "energy_above_hull_meV_per_atom": 36, "magnetic_order": "antiferromagnetic"}, "notes_on_the_results": {"notes": ["The remaining notes are on the crystal's structure and ground state.", "Learned potentials relaxed some other structures of this formula and put them higher, and DFT didn't calculate them, so one may still be lower.", "In its magnetic order, a distortion strains the crystal by up to 1.7% and shifts atoms by up to 0.10 Å, which is averaged out in the structure that is given."]}, "run_times": {"this_property": ["Our DFT code, r²SCAN+rVV10 single point with Bader charges (16 atoms, 128 k-points, spin-polarised): 78 s on 16 vCPUs (AMD EPYC)."]}}